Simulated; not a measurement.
{"formula": "SrPd3Al2", "space_group": "P6/mmm", "property": "electric field gradients and quadrupole couplings", "method": {"name": "r²SCAN", "program": "our DFT code", "known_error": "In our tests on 74 crystals, 83 quadrupole couplings of various elements lay typically 10% from the measured ones, and within 25% four times in five, though small ones can be far off."}, "notes": ["The gradients are for atoms at rest. Vzz is the tensor's principal value of largest size. A coupling is the size of eQVzz/h, for the isotope's tabulated quadrupole moment Q (Stone, IAEA, INDC(NDS)-0833, 2021).", "The gradient at Pd is what is left of large parts that cancel. In our repeats of gradients over 0.3 × 10²¹ V/m² that passed our other checks, our DFT code's and VASP's sizes differed by over a quarter at 3 of 36 sites of Pd and 12 of 55 of Pt."], "caution": "Some of these results are doubtful; see the notes after them.", "values": {"sites": {"Sr": {"Vzz_1e21_V_per_m2": 4.09, "asymmetry": 0.0, "isotope": "87Sr", "quadrupole_coupling_size_MHz": 30.1, "highest_NQR_line_MHz": 5.02}, "Pd": {"Vzz_1e21_V_per_m2": -6.43, "asymmetry": 0.22, "isotope": "105Pd", "quadrupole_coupling_size_MHz": 103, "highest_NQR_line_MHz": 30.5}, "Al": {"Vzz_1e21_V_per_m2": -2.4, "asymmetry": 0.0, "Vzz_axis": "along c", "isotope": "27Al", "quadrupole_coupling_size_MHz": 8.5, "highest_NQR_line_MHz": 2.55}}}, "structure": {"cell": {"a": 5.712, "c": 3.919}, "sites": [["Sr", "1a", 0, 0, 0], ["Pd", "3g", 0.5, 0, 0.5], ["Al", "2c", "1/3", "2/3", 0]], "relaxed_in": "r²SCAN", "starting_structure": "a calculated one from the Open Quantum Materials Database"}, "ground_state": {"method": "r²SCAN", "program": "our DFT code", "energy_above_hull_meV_per_atom": 0, "magnetic_order": "none"}, "notes_on_the_results": {"notes": ["By Löwdin's projections, Al's p orbital along the axis of Vzz holds 0.81 electrons, and the two across it 0.71 each on average. These counts move charge from anions to cations, so they compare only between sites with like neighbours, and to about 0.03 electron. In our tests an imbalance of under 0.2 electron followed the gradient poorly.", "At Sr and Pd, a coarser mesh of k-points may change the gradient by up to a quarter, or by 0.04 × 10²¹ V/m² where it is small."]}, "run_times": {"this_property": ["Our DFT code, r²SCAN single point with electric field gradients (6 atoms, 4,725 k-points): 8 s on 16 vCPUs (AMD EPYC).", "Our DFT code, r²SCAN single point with electric field gradients (6 atoms, 1,936 k-points): 14 s on 4 vCPUs (AMD EPYC).", "Our DFT code, r²SCAN single point (6 atoms, 1,053 k-points): 13 s on 4 vCPUs (AMD EPYC).", "Together these used 3.9 vCPU-minutes."]}}